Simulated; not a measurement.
{"formula": "RbPbCo2Br8", "space_group": "R-3", "property": "band gap", "method": {"name": "HSE06, without phonons or spin–orbit coupling", "program": "our DFT code", "known_error": "In our tests on 44 magnetic insulators of 3d metals, HSE06 missed the measured gap, mostly an edge of absorption, by 0.7 eV on average, and was usually too wide."}, "notes": ["Whether the gap is direct is judged in the zone of the magnetic cell, which is twice as large as the crystal's primitive cell and folds its bands.", "Spin–orbit coupling, which is left out, may narrow or close this gap.", "In our tests on 186 insulators with lead, it took 0.3 eV off the gap in the median, and up to 1.4.", "HSE06 can hold up moments and open a false gap in a compound that is really a metal, as many with one d electron or a mixed valence are.", "HSE06 with spin–orbit coupling isn't set up here for magnets.", "The remaining notes are on the crystal's structure and ground state.", "r²SCAN+U+rVV10 can choose the wrong magnetic order, or give one to a crystal that really has none."], "caution": "The crystal's structure or ground state is in some doubt; see the notes after the results.", "values": {"band_gap_eV": 0.21, "gap_type": "indirect", "least_direct_gap_eV": 0.26, "band_gap_with_spin_orbit_eV": null, "sizes_of_the_largest_moments_within_atomic_spheres_μB": {"Co": 2.6, "Pb": 0.12, "Br": 0.11}}, "structure": {"cell": {"a": 6.767, "c": 28.686}, "sites": [["Rb", "3a", 0, 0, 0], ["Pb", "3b", 0, 0, 0.5], ["Co", "6c", 0, 0, 0.2518], ["Br", "6c", 0, 0, 0.3337], ["Br", "18f", 0.0182, 0.3629, 0.5585]], "relaxed_in": "r²SCAN+U+rVV10 (U = 2.3 eV on Co)", "starting_structure": "a calculated one from the Alexandria database"}, "ground_state": {"method": "r²SCAN+U+rVV10", "program": "our DFT code", "energy_above_hull_meV_per_atom": 97, "band_gap_eV": 0.0, "band_gap_with_spin_orbit_eV": 0.0, "magnetic_order": "antiferromagnetic", "kind_of_order_is_decided_in_this_method": false}, "repeats": [{"of": "a hybrid functional", "report": ["Where the record gives no value, any figure that this repeat has for it isn't a value either.", "VASP repeated HSE06 on the ground state's structure, at the same band edges, and found a gap of 0.21 eV. It ran on a coarse k-mesh. Its gap is corrected by the change in our DFT code's from that mesh to a finer one, which is −0.02 eV and is included in that figure.", "Moments in HSE06: Co 2.60 (2.58 before) μB, with a net moment of 0.00 μB per formula unit."], "run_times": {"this_calculation": ["Our DFT code, HSE06 single point with band energies (24 atoms, 2 k-points, bands at 3 k-points, spin-polarised): 39 s on 16 vCPUs (AMD EPYC)."]}}], "notes_on_the_results": {"notes": ["The remaining notes are on the crystal's structure and ground state.", "The magnetic order is undecided, since the lowest states are too close to rank with confidence.", "The ground state's Fermi level lies about 0.1 eV below a gap of about 2.6 eV, with 2 holes between them for every 24 atoms.", "The crystal comes out as a metal with its U, which suits insulators: a U favours moments, and an order of charges or orbitals that would open a gap can be missed."]}, "run_times": {"this_property": ["Our DFT code, HSE06 single point with band energies, 5 runs (24 atoms, 12 k-points, spin-polarised): from 2.0 min (bands at 12 k-points) to 4.0 min (bands at 21 k-points) on 32 vCPUs (Intel Xeon), summing to 15 min.", "Our DFT code, PBEsol+U single point, 2 runs (24 atoms, 6 k-points, spin-polarised): 14 to 30 s each on 4 vCPUs (Intel Xeon).", "Our DFT code, PBEsol+U search for the lowest filling of the orbitals (24 atoms, 6 k-points, spin-polarised, light settings): 2.6 min on 4 vCPUs (Intel Xeon).", "Together these used 8.1 vCPU-hours."]}}